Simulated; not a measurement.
{"material": "amorphous B₀.₆Zn₀.₄O₁.₃ on 4H-SiC", "family": "amorphous insulators on GaN and silicon carbide", "design": {"channel": "4H-SiC", "host": "B", "guest": "Zn", "share": 0.4, "nitrogen": 0}, "what": "one periodic stack of amorphous B₀.₆Zn₀.₄O₁.₃ and 4H-SiC(0001), with two interfaces", "formula": "Zn21B32C120H24O81Si120", "method": "Quenched from the melt with the learned potential PET-MAD, and partly relaxed in r²SCAN with the channel's inner planes held. The barriers use this stack's line-up, HSE06 edges for the channel, and dielectric-dependent PBE0 edges for the vibrating glass. The channel is two mirrored halves, whose backs are capped with hydrogen and face each other across a gap.", "check_against_measurements": {"summary": "Barriers for holes were compared with 18 photoemission values from three groups, mostly of simple oxides on GaN. A change of insulator within one group's values was 0.63 eV off, against 1.03 eV for predicting no change, but among the metal oxides alone it was hardly better than predicting no change. Barriers for electrons failed the same check (1.6 eV off, no better than no change), and oxynitrides, the interface's own dipole and the other properties are unchecked.", "properties": {"barrier for holes": {"bar": "missed, with an error in a change of 0.63 eV, where 0.5 was allowed and predicting no change gives 1.03", "least_change_taken_as_resolved": "0.65 eV"}}, "failed": {"barrier for electrons": "an error in a change of 1.63 eV, against a bar of 0.50 and 1.60 for predicting no change"}}, "known_limit": "Against 12 measured cases on GaN and SiC, ten of this method's conduction edges were within about 0.8 eV, as often high as low. MgO's was about 3 eV too low, and that of an oxide of Al and Ti 1.5 eV too high. So a change in the barrier for electrons between insulators was no better than predicting none.", "caveats": ["By our own rule, a cell is partly crystallised if its cations' strongest Bragg peak is over half a perfect crystal's. Glassy ones have 0.15 to 0.4 of it, and some lie between.", "The hybrid's gaps of these glasses can miss those of real films by about 2 eV either way. Silica's is 9.9 eV against a measured 8.9 (Afanas'ev and Stesmans, 2000), and MgO's barriers on GaN are 2.3 eV for holes and 0.1 for electrons, against a measured 1.2 and 2.8 (Supardan and colleagues, 2019)."], "quench_ps": 14.1, "partly_crystallised": false, "strongest_bragg_peak_of_the_cations": 0.176, "barriers_ev": {"electrons": 0.636, "holes": 3.101}, "r2scan_gap_at_one_k_point_ev": 1.74, "largest_force_left_ev_angstrom": 0.597, "structure_from_learned_potential": {"lattice_angstrom": [[9.228, 5.328, 0.0], [-9.228, 5.328, 0.0], [0.0, 0.0, 47.372]], "sites_fractional": [["Si", 0.9981, 0.5034, 0.5761], ["Si", 0.1653, 0.8371, 0.5789], ["Si", 0.0031, 0.0036, 0.5797], ["Si", 0.1693, 0.333, 0.5784], ["Si", 0.3356, 0.6701, 0.5793], ["Si", 0.3367, 0.1685, 0.578], ["Si", 0.4983, 0.4979, 0.5796], ["Si", 0.6615, 0.8316, 0.58], ["Si", 0.4953, 0.9988, 0.5798], ["Si", 0.6752, 0.3412, 0.5791], ["Si", 0.8328, 0.6718, 0.5786], ["Si", 0.8329, 0.1662, 0.5711], ["C", 0.1674, 0.6684, 0.5656], ["C", 0.3337, 0.0006, 0.5648], ["C", 0.1681, 0.1682, 0.5649], ["C", 0.3336, 0.5017, 0.5654], ["C", 0.4999, 0.8361, 0.5655], ["C", 0.5057, 0.3358, 0.5655], ["C", 0.6644, 0.6676, 0.5658], ["C", 0.8318, 0.9988, 0.5659], ["C", 0.6656, 0.168, 0.5663], ["C", 0.8344, 0.5056, 0.5642], ["C", 0.999, 0.8358, 0.565], ["C", 0.0006, 0.3345, 0.5649], ["Si", 0.1671, 0.6676, 0.5256], ["Si", 0.333, 0.9996, 0.5255], ["Si", 0.1673, 0.1667, 0.5255], ["Si", 0.334, 0.5005, 0.5257], ["Si", 0.4994, 0.8332, 0.5258], ["Si", 0.5013, 0.3343, 0.5257], ["Si", 0.6657, 0.6665, 0.5259], ["Si", 0.8329, 0.9987, 0.525], ["Si", 0.6652, 0.1666, 0.525], ["Si", 0.8331, 0.5017, 0.5249], ["Si", 0.0001, 0.8339, 0.5256], ["Si", 0.0009, 0.3338, 0.5244], ["C", 0.1667, 0.5, 0.5122], ["C", 0.3333, 0.8333, 0.5122], ["C", 0.1667, 1.0, 0.5122], ["C", 0.3333, 0.3333, 0.5122], ["C", 0.5, 0.6667, 0.5122], ["C", 0.5, 0.1667, 0.5122], ["C", 0.6667, 0.5, 0.5122], ["C", 0.8333, 0.8333, 0.5122], ["C", 0.6667, 1.0, 0.5122], ["C", 0.8333, 0.3333, 0.5122], ["C", 0.0, 0.6667, 0.5122], ["C", 0.0, 0.1667, 0.5122], ["Si", 0.1667, 0.5, 0.4722], ["Si", 0.3333, 0.8333, 0.4722], ["Si", 0.1667, 1.0, 0.4722], ["Si", 0.3333, 0.3333, 0.4722], ["Si", 0.5, 0.6667, 0.4722], ["Si", 0.5, 0.1667, 0.4722], ["Si", 0.6667, 0.5, 0.4722], ["Si", 0.8333, 0.8333, 0.4722], ["Si", 0.6667, 1.0, 0.4722], ["Si", 0.8333, 0.3333, 0.4722], ["Si", 0.0, 0.6667, 0.4722], ["Si", 0.0, 0.1667, 0.4722], ["C", 0.1667, 0.6667, 0.4589], ["C", 0.3333, 0.0, 0.4589], ["C", 0.1667, 0.1667, 0.4589], ["C", 0.3333, 0.5, 0.4589], ["C", 0.5, 0.8333, 0.4589], ["C", 0.5, 0.3333, 0.4589], ["C", 0.6667, 0.6667, 0.4589], ["C", 0.8333, 0.0, 0.4589], ["C", 0.6667, 0.1667, 0.4589], ["C", 0.8333, 0.5, 0.4589], ["C", 0.0, 0.8333, 0.4589], ["C", 0.0, 0.3333, 0.4589], ["Si", 0.1667, 0.6667, 0.419], ["Si", 0.3333, 0.0, 0.419], ["Si", 0.1667, 0.1667, 0.419], ["Si", 0.3333, 0.5, 0.419], ["Si", 0.5, 0.8333, 0.419], ["Si", 0.5, 0.3333, 0.419], ["Si", 0.6667, 0.6667, 0.419], ["Si", 0.8333, 0.0, 0.419], ["Si", 0.6667, 0.1667, 0.419], ["Si", 0.8333, 0.5, 0.419], ["Si", 0.0, 0.8333, 0.419], ["Si", 0.0, 0.3333, 0.419], ["C", 1.0, 0.5, 0.4059], ["C", 0.1667, 0.8333, 0.4059], ["C", 0.0, 0.0, 0.4059], ["C", 0.1667, 0.3333, 0.4059], ["C", 0.3333, 0.6667, 0.4059], ["C", 0.3333, 0.1667, 0.4059], ["C", 0.5, 0.5, 0.4059], ["C", 0.6667, 0.8333, 0.4059], ["C", 0.5, 1.0, 0.4059], ["C", 0.6667, 0.3333, 0.4059], ["C", 0.8333, 0.6667, 0.4059], ["C", 0.8333, 0.1667, 0.4059], ["Si", 1.0, 0.5, 0.3659], ["Si", 0.1667, 0.8333, 0.3659], ["Si", 0.0, 0.0, 0.3659], ["Si", 0.1667, 0.3333, 0.3659], ["Si", 0.3333, 0.6667, 0.3659], ["Si", 0.3333, 0.1667, 0.3659], ["Si", 0.5, 0.5, 0.3659], ["Si", 0.6667, 0.8333, 0.3659], ["Si", 0.5, 1.0, 0.3659], ["Si", 0.6667, 0.3333, 0.3659], ["Si", 0.8333, 0.6667, 0.3659], ["Si", 0.8333, 0.1667, 0.3659], ["C", 0.1667, 0.6667, 0.3526], ["C", 0.3333, 0.0, 0.3526], ["C", 0.1667, 0.1667, 0.3526], ["C", 0.3333, 0.5, 0.3526], ["C", 0.5, 0.8333, 0.3526], ["C", 0.5, 0.3333, 0.3526], ["C", 0.6667, 0.6667, 0.3526], ["C", 0.8333, 0.0, 0.3526], ["C", 0.6667, 0.1667, 0.3526], ["C", 0.8333, 0.5, 0.3526], ["C", 0.0, 0.8333, 0.3526], ["C", 0.0, 0.3333, 0.3526], ["H", 0.1667, 0.6667, 0.33], ["H", 0.3333, 0.0, 0.33], ["H", 0.1667, 0.1667, 0.33], ["H", 0.3333, 0.5, 0.33], ["H", 0.5, 0.8333, 0.33], ["H", 0.5, 0.3333, 0.33], ["H", 0.6667, 0.6667, 0.33], ["H", 0.8333, 0.0, 0.33], ["H", 0.6667, 0.1667, 0.33], ["H", 0.8333, 0.5, 0.33], ["H", 0.0, 0.8333, 0.33], ["H", 0.0, 0.3333, 0.33], ["Si", 0.9942, 0.5015, 0.9998], ["Si", 0.1699, 0.8366, 0.9998], ["Si", 0.0016, 0.0015, 0.9985], ["Si", 0.1614, 0.3333, 0.0012], ["Si", 0.3331, 0.6653, 0.9985], ["Si", 0.3338, 0.1727, 0.001], ["Si", 0.4959, 0.496, 0.0001], ["Si", 0.6678, 0.8413, 0.9987], ["Si", 0.4914, 0.9975, 0.9998], ["Si", 0.6564, 0.3329, 0.9994], ["Si", 0.835, 0.6647, 0.9994], ["Si", 0.8281, 0.1625, 0.9993], ["C", 0.1657, 0.6668, 0.0125], ["C", 0.331, 0.0034, 0.0139], ["C", 0.165, 0.1674, 0.0137], ["C", 0.3319, 0.5002, 0.0135], ["C", 0.4983, 0.834, 0.0127], ["C", 0.4974, 0.3349, 0.0152], ["C", 0.6661, 0.6691, 0.0105], ["C", 0.8345, 0.0009, 0.0133], ["C", 0.6614, 0.1657, 0.0118], ["C", 0.8271, 0.4969, 0.0136], ["C", 0.0003, 0.8332, 0.0123], ["C", 0.9929, 0.3331, 0.0126], ["Si", 0.1667, 0.6667, 0.0526], ["Si", 0.3329, 0.0007, 0.0534], ["Si", 0.1664, 0.1666, 0.0532], ["Si", 0.3334, 0.5002, 0.053], ["Si", 0.4998, 0.8334, 0.0527], ["Si", 0.4996, 0.3336, 0.0539], ["Si", 0.6667, 0.6674, 0.0521], ["Si", 0.8337, 0.0002, 0.0529], ["Si", 0.6657, 0.1665, 0.0525], ["Si", 0.832, 0.4992, 0.0531], ["Si", 0.0002, 0.8334, 0.0526], ["Si", 0.9983, 0.3331, 0.0528], ["C", 0.1667, 0.5, 0.0663], ["C", 0.3333, 0.8333, 0.0663], ["C", 0.1667, 1.0, 0.0663], ["C", 0.3333, 0.3333, 0.0663], ["C", 0.5, 0.6667, 0.0663], ["C", 0.5, 0.1667, 0.0663], ["C", 0.6667, 0.5, 0.0663], ["C", 0.8333, 0.8333, 0.0663], ["C", 0.6667, 1.0, 0.0663], ["C", 0.8333, 0.3333, 0.0663], ["C", 0.0, 0.6667, 0.0663], ["C", 0.0, 0.1667, 0.0663], ["Si", 0.1667, 0.5, 0.1063], ["Si", 0.3333, 0.8333, 0.1063], ["Si", 0.1667, 1.0, 0.1063], ["Si", 0.3333, 0.3333, 0.1063], ["Si", 0.5, 0.6667, 0.1063], ["Si", 0.5, 0.1667, 0.1063], ["Si", 0.6667, 0.5, 0.1063], ["Si", 0.8333, 0.8333, 0.1063], ["Si", 0.6667, 1.0, 0.1063], ["Si", 0.8333, 0.3333, 0.1063], ["Si", 0.0, 0.6667, 0.1063], ["Si", 0.0, 0.1667, 0.1063], ["C", 0.1667, 0.6667, 0.1196], ["C", 0.3333, 0.0, 0.1196], ["C", 0.1667, 0.1667, 0.1196], ["C", 0.3333, 0.5, 0.1196], ["C", 0.5, 0.8333, 0.1196], ["C", 0.5, 0.3333, 0.1196], ["C", 0.6667, 0.6667, 0.1196], ["C", 0.8333, 0.0, 0.1196], ["C", 0.6667, 0.1667, 0.1196], ["C", 0.8333, 0.5, 0.1196], ["C", 0.0, 0.8333, 0.1196], ["C", 0.0, 0.3333, 0.1196], ["Si", 0.1667, 0.6667, 0.1595], ["Si", 0.3333, 0.0, 0.1595], ["Si", 0.1667, 0.1667, 0.1595], ["Si", 0.3333, 0.5, 0.1595], ["Si", 0.5, 0.8333, 0.1595], ["Si", 0.5, 0.3333, 0.1595], ["Si", 0.6667, 0.6667, 0.1595], ["Si", 0.8333, 0.0, 0.1595], ["Si", 0.6667, 0.1667, 0.1595], ["Si", 0.8333, 0.5, 0.1595], ["Si", 0.0, 0.8333, 0.1595], ["Si", 0.0, 0.3333, 0.1595], ["C", 1.0, 0.5, 0.1726], ["C", 0.1667, 0.8333, 0.1726], ["C", 0.0, 0.0, 0.1726], ["C", 0.1667, 0.3333, 0.1726], ["C", 0.3333, 0.6667, 0.1726], ["C", 0.3333, 0.1667, 0.1726], ["C", 0.5, 0.5, 0.1726], ["C", 0.6667, 0.8333, 0.1726], ["C", 0.5, 1.0, 0.1726], ["C", 0.6667, 0.3333, 0.1726], ["C", 0.8333, 0.6667, 0.1726], ["C", 0.8333, 0.1667, 0.1726], ["Si", 1.0, 0.5, 0.2126], ["Si", 0.1667, 0.8333, 0.2126], ["Si", 0.0, 0.0, 0.2126], ["Si", 0.1667, 0.3333, 0.2126], ["Si", 0.3333, 0.6667, 0.2126], ["Si", 0.3333, 0.1667, 0.2126], ["Si", 0.5, 0.5, 0.2126], ["Si", 0.6667, 0.8333, 0.2126], ["Si", 0.5, 1.0, 0.2126], ["Si", 0.6667, 0.3333, 0.2126], ["Si", 0.8333, 0.6667, 0.2126], ["Si", 0.8333, 0.1667, 0.2126], ["C", 0.1667, 0.6667, 0.2259], ["C", 0.3333, 0.0, 0.2259], ["C", 0.1667, 0.1667, 0.2259], ["C", 0.3333, 0.5, 0.2259], ["C", 0.5, 0.8333, 0.2259], ["C", 0.5, 0.3333, 0.2259], ["C", 0.6667, 0.6667, 0.2259], ["C", 0.8333, 0.0, 0.2259], ["C", 0.6667, 0.1667, 0.2259], ["C", 0.8333, 0.5, 0.2259], ["C", 0.0, 0.8333, 0.2259], ["C", 0.0, 0.3333, 0.2259], ["H", 0.1667, 0.6667, 0.2485], ["H", 0.3333, 0.0, 0.2485], ["H", 0.1667, 0.1667, 0.2485], ["H", 0.3333, 0.5, 0.2485], ["H", 0.5, 0.8333, 0.2485], ["H", 0.5, 0.3333, 0.2485], ["H", 0.6667, 0.6667, 0.2485], ["H", 0.8333, 0.0, 0.2485], ["H", 0.6667, 0.1667, 0.2485], ["H", 0.8333, 0.5, 0.2485], ["H", 0.0, 0.8333, 0.2485], ["H", 0.0, 0.3333, 0.2485], ["B", 0.1341, 0.8051, 0.6718], ["Zn", 0.6933, 0.8453, 0.6914], ["B", 0.1634, 0.7327, 0.8571], ["O", 0.4743, 0.4448, 0.7262], ["O", 0.423, 0.1996, 0.7271], ["O", 0.8774, 0.5181, 0.7521], ["O", 0.7229, 0.7698, 0.7321], ["O", 0.1161, 0.674, 0.737], ["O", 0.2726, 0.8565, 0.6657], ["O", 0.4617, 0.9814, 0.9654], ["O", 0.4886, 0.3325, 0.9241], ["O", 0.4929, 0.4882, 0.6139], ["O", 0.6298, 0.6719, 0.6718], ["B", 0.751, 0.4029, 0.7448], ["B", 0.6895, 0.3673, 0.8474], ["B", 0.5063, 0.5214, 0.8705], ["B", 0.9292, 0.5369, 0.8639], ["O", 0.571, 0.2474, 0.8584], ["O", 0.6228, 0.3967, 0.7541], ["O", 0.9275, 0.1851, 0.766], ["Zn", 0.2986, 0.0805, 0.8033], ["O", 0.0246, 0.6701, 0.6774], ["B", 0.4612, 0.7322, 0.7842], ["Zn", 0.3682, 0.2014, 0.8581], ["B", 0.33, 0.9151, 0.9515], ["O", 0.8543, 0.6525, 0.9652], ["O", 0.2064, 0.8211, 0.8343], ["O", 0.7875, 0.905, 0.8408], ["B", 0.8602, 0.1942, 0.7901], ["O", 0.4776, 0.5882, 0.8494], ["O", 0.0139, 0.0087, 0.9647], ["O", 0.9204, 0.4401, 0.7004], ["O", 0.2633, 0.3307, 0.9196], ["O", 0.719, 0.357, 0.6129], ["B", 0.9976, 0.1207, 0.7072], ["B", 0.0154, 0.5395, 0.7449], ["Zn", 0.5011, 0.8496, 0.6366], ["Zn", 0.3294, 0.0124, 0.6365], ["O", 0.0663, 0.5817, 0.8531], ["O", 0.836, 0.7493, 0.9104], ["O", 0.5121, 0.0891, 0.6958], ["B", 0.2857, 0.9132, 0.8959], ["O", 0.9801, 0.5149, 0.9654], ["O", 0.6767, 0.8744, 0.9642], ["O", 0.6958, 0.0158, 0.9229], ["O", 0.9954, 0.0039, 0.6132], ["B", 0.639, 0.9133, 0.9022], ["O", 0.3175, 0.6032, 0.7011], ["O", 0.2969, 0.4439, 0.6654], ["O", 0.6756, 0.4368, 0.8251], ["O", 0.8702, 0.9908, 0.7132], ["B", 0.5012, 0.3396, 0.7346], ["Zn", 0.9922, 0.8431, 0.6311], ["O", 0.161, 0.8463, 0.6128], ["O", 0.1116, 0.5021, 0.6672], ["O", 0.2808, 0.1387, 0.662], ["O", 0.4859, 0.1291, 0.7904], ["O", 0.4677, 0.6039, 0.7832], ["O", 0.3528, 0.1989, 0.966], ["O", 0.0718, 0.9044, 0.6708], ["O", 0.2049, 0.7778, 0.8839], ["O", 0.598, 0.9426, 0.6736], ["Zn", 0.4442, 0.9534, 0.7751], ["O", 0.8282, 0.6735, 0.6133], ["O", 0.5821, 0.937, 0.878], ["O", 0.3369, 0.0376, 0.8804], ["O", 0.1522, 0.3327, 0.9674], ["O", 0.8014, 0.0783, 0.8079], ["Zn", 0.1215, 0.8487, 0.7484], ["Zn", 0.4643, 0.5306, 0.6909], ["Zn", 0.3675, 0.4925, 0.8165], ["Zn", 0.1582, 0.1746, 0.9475], ["O", 0.0498, 0.4325, 0.7499], ["O", 0.1663, 0.3356, 0.6125], ["B", 0.8516, 0.4338, 0.6266], ["Zn", 0.5847, 0.6088, 0.752], ["Zn", 0.0351, 0.4573, 0.8134], ["O", 0.3372, 0.6768, 0.6139], ["O", 0.3402, 0.6599, 0.9645], ["O", 0.3462, 0.1744, 0.6116], ["B", 0.6215, 0.0705, 0.6855], ["O", 0.4832, 0.4642, 0.9653], ["O", 0.4692, 0.8011, 0.8087], ["O", 0.0871, 0.1274, 0.6866], ["O", 0.0191, 0.0989, 0.8275], ["O", 0.4051, 0.3774, 0.8791], ["O", 0.4462, 0.7913, 0.7592], ["B", 0.9216, 0.5879, 0.9518], ["O", 0.6302, 0.5807, 0.8857], ["O", 0.1583, 0.3603, 0.8183], ["B", 0.9996, 0.2887, 0.7457], ["Zn", 0.5843, 0.8131, 0.8418], ["O", 0.127, 0.6412, 0.7967], ["B", 0.4263, 0.0767, 0.7181], ["B", 0.2364, 0.5149, 0.6796], ["O", 0.9055, 0.6385, 0.8759], ["B", 0.3882, 0.3453, 0.9092], ["O", 0.8489, 0.3141, 0.7963], ["B", 0.8654, 0.0235, 0.8259], ["B", 0.7035, 0.7103, 0.8999], ["B", 0.1752, 0.7738, 0.8061], ["B", 0.1416, 0.2253, 0.8234], ["O", 0.7314, 0.2857, 0.7293], ["Zn", 0.5512, 0.0916, 0.879], ["O", 0.7614, 0.1877, 0.6866], ["O", 0.6496, 0.8246, 0.6142], ["O", 0.9342, 0.5953, 0.923], ["B", 0.9826, 0.5208, 0.6746], ["O", 0.1982, 0.8508, 0.9652], ["O", 0.8241, 0.3991, 0.8586], ["Zn", 0.3136, 0.7454, 0.7244], ["O", 0.4899, 0.9987, 0.6141], ["Zn", 0.311, 0.3069, 0.6364], ["Zn", 0.6507, 0.6529, 0.633], ["Zn", 0.1726, 0.5044, 0.629], ["B", 0.1502, 0.0584, 0.6733], ["B", 0.7269, 0.0066, 0.9511], ["O", 0.9825, 0.9025, 0.7452], ["O", 0.0316, 0.2474, 0.7205], ["Zn", 0.6576, 0.3036, 0.7968], ["B", 0.4917, 0.3319, 0.955], ["O", 0.2755, 0.2231, 0.8236], ["O", 0.6311, 0.7825, 0.9039], ["B", 0.8913, 0.6607, 0.904], ["O", 0.2086, 0.8891, 0.7874], ["O", 0.9831, 0.4877, 0.6109], ["O", 0.8065, 0.1367, 0.9648], ["O", 0.8641, 0.4511, 0.6541], ["O", 0.3345, 0.923, 0.9227], ["Zn", 0.3126, 0.4905, 0.9477], ["B", 0.8637, 0.882, 0.7326], ["O", 0.3393, 0.9481, 0.7315], ["O", 0.6205, 0.3343, 0.9656], ["B", 0.8069, 0.3063, 0.704]]}, "structure_after_r2scan": {"lattice_angstrom": [[9.228, 5.328, 0.0], [-9.228, 5.328, 0.0], [0.0, 0.0, 47.372]], "sites_fractional": [["Si", 0.9994, 0.5026, 0.5761], ["Si", 0.1668, 0.8353, 0.5786], ["Si", 0.0036, 0.0017, 0.5801], ["Si", 0.1698, 0.3313, 0.5786], ["Si", 0.3361, 0.6681, 0.5789], ["Si", 0.337, 0.1669, 0.5782], ["Si", 0.4986, 0.496, 0.5797], ["Si", 0.6621, 0.8294, 0.5802], ["Si", 0.4971, 0.9977, 0.5796], ["Si", 0.6772, 0.3392, 0.5796], ["Si", 0.8337, 0.6696, 0.5788], ["Si", 0.8337, 0.1649, 0.5716], ["C", 0.1683, 0.6672, 0.5655], ["C", 0.3347, 0.9997, 0.565], ["C", 0.1685, 0.1667, 0.5652], ["C", 0.3341, 0.5, 0.5655], ["C", 0.5009, 0.8346, 0.5656], ["C", 0.5065, 0.334, 0.5659], ["C", 0.6653, 0.6657, 0.566], ["C", 0.8326, 0.9974, 0.5663], ["C", 0.6665, 0.1666, 0.5662], ["C", 0.8351, 0.5038, 0.5645], ["C", 0.9999, 0.8343, 0.5652], ["C", 0.0014, 0.3336, 0.5651], ["Si", 0.1672, 0.6674, 0.5255], ["Si", 0.3332, 0.9994, 0.5255], ["Si", 0.1673, 0.1664, 0.5256], ["Si", 0.334, 0.5, 0.5257], ["Si", 0.4996, 0.8329, 0.5258], ["Si", 0.5018, 0.3341, 0.5259], ["Si", 0.6658, 0.6662, 0.526], ["Si", 0.833, 0.9986, 0.5251], ["Si", 0.6654, 0.1664, 0.525], ["Si", 0.8331, 0.5014, 0.525], ["Si", 0.0002, 0.8337, 0.5257], ["Si", 0.0009, 0.3335, 0.5245], ["C", 0.1667, 0.5, 0.5122], ["C", 0.3333, 0.8333, 0.5122], ["C", 0.1667, 1.0, 0.5122], ["C", 0.3333, 0.3333, 0.5122], ["C", 0.5, 0.6667, 0.5122], ["C", 0.5, 0.1667, 0.5122], ["C", 0.6667, 0.5, 0.5122], ["C", 0.8333, 0.8333, 0.5122], ["C", 0.6667, 1.0, 0.5122], ["C", 0.8333, 0.3333, 0.5122], ["C", 0.0, 0.6667, 0.5122], ["C", 0.0, 0.1667, 0.5122], ["Si", 0.1667, 0.5, 0.4722], ["Si", 0.3333, 0.8333, 0.4722], ["Si", 0.1667, 1.0, 0.4722], ["Si", 0.3333, 0.3333, 0.4722], ["Si", 0.5, 0.6667, 0.4722], ["Si", 0.5, 0.1667, 0.4722], ["Si", 0.6667, 0.5, 0.4722], ["Si", 0.8333, 0.8333, 0.4722], ["Si", 0.6667, 1.0, 0.4722], ["Si", 0.8333, 0.3333, 0.4722], ["Si", 0.0, 0.6667, 0.4722], ["Si", 0.0, 0.1667, 0.4722], ["C", 0.1667, 0.6667, 0.4589], ["C", 0.3333, 0.0, 0.4589], ["C", 0.1667, 0.1667, 0.4589], ["C", 0.3333, 0.5, 0.4589], ["C", 0.5, 0.8333, 0.4589], ["C", 0.5, 0.3333, 0.4589], ["C", 0.6667, 0.6667, 0.4589], ["C", 0.8333, 0.0, 0.4589], ["C", 0.6667, 0.1667, 0.4589], ["C", 0.8333, 0.5, 0.4589], ["C", 0.0, 0.8333, 0.4589], ["C", 0.0, 0.3333, 0.4589], ["Si", 0.1667, 0.6667, 0.419], ["Si", 0.3333, 0.0, 0.419], ["Si", 0.1667, 0.1667, 0.419], ["Si", 0.3333, 0.5, 0.419], ["Si", 0.5, 0.8333, 0.419], ["Si", 0.5, 0.3333, 0.419], ["Si", 0.6667, 0.6667, 0.419], ["Si", 0.8333, 0.0, 0.419], ["Si", 0.6667, 0.1667, 0.419], ["Si", 0.8333, 0.5, 0.419], ["Si", 0.0, 0.8333, 0.419], ["Si", 0.0, 0.3333, 0.419], ["C", 1.0, 0.5, 0.4059], ["C", 0.1667, 0.8333, 0.4059], ["C", 0.0, 0.0, 0.4059], ["C", 0.1667, 0.3333, 0.4059], ["C", 0.3333, 0.6667, 0.4059], ["C", 0.3333, 0.1667, 0.4059], ["C", 0.5, 0.5, 0.4059], ["C", 0.6667, 0.8333, 0.4059], ["C", 0.5, 1.0, 0.4059], ["C", 0.6667, 0.3333, 0.4059], ["C", 0.8333, 0.6667, 0.4059], ["C", 0.8333, 0.1667, 0.4059], ["Si", 1.0, 0.5, 0.3659], ["Si", 0.1667, 0.8333, 0.3659], ["Si", 0.0, 0.0, 0.3659], ["Si", 0.1667, 0.3333, 0.3659], ["Si", 0.3333, 0.6667, 0.3659], ["Si", 0.3333, 0.1667, 0.3659], ["Si", 0.5, 0.5, 0.3659], ["Si", 0.6667, 0.8333, 0.3659], ["Si", 0.5, 1.0, 0.3659], ["Si", 0.6667, 0.3333, 0.3659], ["Si", 0.8333, 0.6667, 0.3659], ["Si", 0.8333, 0.1667, 0.3659], ["C", 0.1667, 0.6667, 0.3526], ["C", 0.3333, 0.0, 0.3526], ["C", 0.1667, 0.1667, 0.3526], ["C", 0.3333, 0.5, 0.3526], ["C", 0.5, 0.8333, 0.3526], ["C", 0.5, 0.3333, 0.3526], ["C", 0.6667, 0.6667, 0.3526], ["C", 0.8333, 0.0, 0.3526], ["C", 0.6667, 0.1667, 0.3526], ["C", 0.8333, 0.5, 0.3526], ["C", 0.0, 0.8333, 0.3526], ["C", 0.0, 0.3333, 0.3526], ["H", 0.1667, 0.6667, 0.33], ["H", 0.3333, 0.0, 0.33], ["H", 0.1667, 0.1667, 0.33], ["H", 0.3333, 0.5, 0.33], ["H", 0.5, 0.8333, 0.33], ["H", 0.5, 0.3333, 0.33], ["H", 0.6667, 0.6667, 0.33], ["H", 0.8333, 0.0, 0.33], ["H", 0.6667, 0.1667, 0.33], ["H", 0.8333, 0.5, 0.33], ["H", 0.0, 0.8333, 0.33], ["H", 0.0, 0.3333, 0.33], ["Si", 0.9965, 0.5004, 0.0007], ["Si", 0.1723, 0.8368, 0.9992], ["Si", 0.0025, 0.0012, 0.9984], ["Si", 0.163, 0.3327, 0.0011], ["Si", 0.3352, 0.6642, 0.9983], ["Si", 0.3352, 0.1712, 0.0018], ["Si", 0.4982, 0.4946, 0.0001], ["Si", 0.6681, 0.8411, 0.9987], ["Si", 0.4936, 0.9978, 0.0006], ["Si", 0.6593, 0.3317, 0.0007], ["Si", 0.8371, 0.6636, 0.999], ["Si", 0.8291, 0.1632, 0.9999], ["C", 0.168, 0.6671, 0.0121], ["C", 0.3321, 0.0022, 0.0141], ["C", 0.166, 0.1667, 0.0136], ["C", 0.3336, 0.4992, 0.0132], ["C", 0.4991, 0.8333, 0.0128], ["C", 0.4992, 0.3342, 0.0155], ["C", 0.668, 0.6689, 0.0099], ["C", 0.8354, 0.0005, 0.0131], ["C", 0.6632, 0.1651, 0.0125], ["C", 0.8292, 0.497, 0.0139], ["C", 0.0019, 0.8328, 0.0117], ["C", 0.9951, 0.3323, 0.0128], ["Si", 0.1672, 0.667, 0.0525], ["Si", 0.3328, 0.0002, 0.0535], ["Si", 0.1664, 0.1664, 0.0532], ["Si", 0.3336, 0.4999, 0.0529], ["Si", 0.4997, 0.833, 0.0527], ["Si", 0.4996, 0.3335, 0.0541], ["Si", 0.667, 0.6674, 0.052], ["Si", 0.8339, 0.0, 0.0528], ["Si", 0.6659, 0.1663, 0.0529], ["Si", 0.8322, 0.4993, 0.0533], ["Si", 0.0006, 0.8332, 0.0523], ["Si", 0.9985, 0.3328, 0.053], ["C", 0.1667, 0.5, 0.0663], ["C", 0.3333, 0.8333, 0.0663], ["C", 0.1667, 1.0, 0.0663], ["C", 0.3333, 0.3333, 0.0663], ["C", 0.5, 0.6667, 0.0663], ["C", 0.5, 0.1667, 0.0663], ["C", 0.6667, 0.5, 0.0663], ["C", 0.8333, 0.8333, 0.0663], ["C", 0.6667, 1.0, 0.0663], ["C", 0.8333, 0.3333, 0.0663], ["C", 0.0, 0.6667, 0.0663], ["C", 0.0, 0.1667, 0.0663], ["Si", 0.1667, 0.5, 0.1063], ["Si", 0.3333, 0.8333, 0.1063], ["Si", 0.1667, 1.0, 0.1063], ["Si", 0.3333, 0.3333, 0.1063], ["Si", 0.5, 0.6667, 0.1063], ["Si", 0.5, 0.1667, 0.1063], ["Si", 0.6667, 0.5, 0.1063], ["Si", 0.8333, 0.8333, 0.1063], ["Si", 0.6667, 1.0, 0.1063], ["Si", 0.8333, 0.3333, 0.1063], ["Si", 0.0, 0.6667, 0.1063], ["Si", 0.0, 0.1667, 0.1063], ["C", 0.1667, 0.6667, 0.1196], ["C", 0.3333, 0.0, 0.1196], ["C", 0.1667, 0.1667, 0.1196], ["C", 0.3333, 0.5, 0.1196], ["C", 0.5, 0.8333, 0.1196], ["C", 0.5, 0.3333, 0.1196], ["C", 0.6667, 0.6667, 0.1196], ["C", 0.8333, 0.0, 0.1196], ["C", 0.6667, 0.1667, 0.1196], ["C", 0.8333, 0.5, 0.1196], ["C", 0.0, 0.8333, 0.1196], ["C", 0.0, 0.3333, 0.1196], ["Si", 0.1667, 0.6667, 0.1595], ["Si", 0.3333, 0.0, 0.1595], ["Si", 0.1667, 0.1667, 0.1595], ["Si", 0.3333, 0.5, 0.1595], ["Si", 0.5, 0.8333, 0.1595], ["Si", 0.5, 0.3333, 0.1595], ["Si", 0.6667, 0.6667, 0.1595], ["Si", 0.8333, 0.0, 0.1595], ["Si", 0.6667, 0.1667, 0.1595], ["Si", 0.8333, 0.5, 0.1595], ["Si", 0.0, 0.8333, 0.1595], ["Si", 0.0, 0.3333, 0.1595], ["C", 1.0, 0.5, 0.1726], ["C", 0.1667, 0.8333, 0.1726], ["C", 0.0, 0.0, 0.1726], ["C", 0.1667, 0.3333, 0.1726], ["C", 0.3333, 0.6667, 0.1726], ["C", 0.3333, 0.1667, 0.1726], ["C", 0.5, 0.5, 0.1726], ["C", 0.6667, 0.8333, 0.1726], ["C", 0.5, 1.0, 0.1726], ["C", 0.6667, 0.3333, 0.1726], ["C", 0.8333, 0.6667, 0.1726], ["C", 0.8333, 0.1667, 0.1726], ["Si", 1.0, 0.5, 0.2126], ["Si", 0.1667, 0.8333, 0.2126], ["Si", 0.0, 0.0, 0.2126], ["Si", 0.1667, 0.3333, 0.2126], ["Si", 0.3333, 0.6667, 0.2126], ["Si", 0.3333, 0.1667, 0.2126], ["Si", 0.5, 0.5, 0.2126], ["Si", 0.6667, 0.8333, 0.2126], ["Si", 0.5, 1.0, 0.2126], ["Si", 0.6667, 0.3333, 0.2126], ["Si", 0.8333, 0.6667, 0.2126], ["Si", 0.8333, 0.1667, 0.2126], ["C", 0.1667, 0.6667, 0.2259], ["C", 0.3333, 0.0, 0.2259], ["C", 0.1667, 0.1667, 0.2259], ["C", 0.3333, 0.5, 0.2259], ["C", 0.5, 0.8333, 0.2259], ["C", 0.5, 0.3333, 0.2259], ["C", 0.6667, 0.6667, 0.2259], ["C", 0.8333, 0.0, 0.2259], ["C", 0.6667, 0.1667, 0.2259], ["C", 0.8333, 0.5, 0.2259], ["C", 0.0, 0.8333, 0.2259], ["C", 0.0, 0.3333, 0.2259], ["H", 0.1667, 0.6667, 0.2485], ["H", 0.3333, 0.0, 0.2485], ["H", 0.1667, 0.1667, 0.2485], ["H", 0.3333, 0.5, 0.2485], ["H", 0.5, 0.8333, 0.2485], ["H", 0.5, 0.3333, 0.2485], ["H", 0.6667, 0.6667, 0.2485], ["H", 0.8333, 0.0, 0.2485], ["H", 0.6667, 0.1667, 0.2485], ["H", 0.8333, 0.5, 0.2485], ["H", 0.0, 0.8333, 0.2485], ["H", 0.0, 0.3333, 0.2485], ["B", 0.1467, 0.7802, 0.6708], ["Zn", 0.6877, 0.8202, 0.6908], ["B", 0.1616, 0.7274, 0.8626], ["O", 0.4988, 0.4215, 0.7287], ["O", 0.4403, 0.1747, 0.7271], ["O", 0.8878, 0.4886, 0.7523], ["O", 0.6877, 0.7467, 0.7322], ["O", 0.127, 0.6479, 0.7409], ["O", 0.285, 0.8339, 0.6639], ["O", 0.4687, 0.9876, 0.9658], ["O", 0.4954, 0.3159, 0.9253], ["O", 0.4918, 0.4842, 0.614], ["O", 0.6422, 0.648, 0.6725], ["B", 0.7638, 0.3643, 0.747], ["B", 0.7101, 0.3227, 0.8525], ["B", 0.5167, 0.5255, 0.8758], ["B", 0.9439, 0.5078, 0.8643], ["O", 0.6353, 0.246, 0.8747], ["O", 0.6334, 0.349, 0.7572], ["O", 0.9373, 0.1563, 0.7689], ["Zn", 0.2636, 0.0234, 0.8132], ["O", 0.0417, 0.6454, 0.6784], ["B", 0.4355, 0.6955, 0.789], ["Zn", 0.4415, 0.2291, 0.8559], ["B", 0.3398, 0.9309, 0.9514], ["O", 0.8566, 0.6454, 0.9647], ["O", 0.1847, 0.7992, 0.8373], ["O", 0.7791, 0.8783, 0.8417], ["B", 0.852, 0.1609, 0.7903], ["O", 0.4917, 0.5851, 0.8532], ["O", 0.0142, 0.0089, 0.9645], ["O", 0.9389, 0.4149, 0.7015], ["O", 0.2776, 0.3282, 0.9195], ["O", 0.7254, 0.3522, 0.6136], ["B", 0.0022, 0.0847, 0.7101], ["B", 0.0267, 0.508, 0.7463], ["Zn", 0.4937, 0.8401, 0.6361], ["Zn", 0.3344, 0.0034, 0.6357], ["O", 0.0911, 0.5762, 0.8621], ["O", 0.8628, 0.7369, 0.9069], ["O", 0.5334, 0.0862, 0.6925], ["B", 0.2931, 0.9357, 0.895], ["O", 0.9811, 0.5069, 0.9662], ["O", 0.6734, 0.8787, 0.9642], ["O", 0.6702, 0.017, 0.9241], ["O", 0.9962, 0.9994, 0.6138], ["B", 0.6515, 0.9183, 0.9024], ["O", 0.3298, 0.5803, 0.7026], ["O", 0.3107, 0.4135, 0.6688], ["O", 0.6382, 0.3507, 0.8315], ["O", 0.8705, 0.9582, 0.7151], ["B", 0.5195, 0.3109, 0.7367], ["Zn", 0.9973, 0.8391, 0.6307], ["O", 0.1646, 0.8416, 0.6127], ["O", 0.1274, 0.4777, 0.6677], ["O", 0.2868, 0.1157, 0.6631], ["O", 0.4488, 0.0785, 0.7967], ["O", 0.4495, 0.5717, 0.7859], ["O", 0.3561, 0.1942, 0.9668], ["O", 0.0818, 0.8769, 0.6707], ["O", 0.1977, 0.7932, 0.8881], ["O", 0.6063, 0.9247, 0.6725], ["Zn", 0.4012, 0.926, 0.7723], ["O", 0.8311, 0.6694, 0.6137], ["O", 0.5687, 0.9131, 0.8805], ["O", 0.3489, 0.0471, 0.877], ["O", 0.1557, 0.3318, 0.967], ["O", 0.796, 0.0544, 0.8098], ["Zn", 0.0466, 0.7583, 0.7561], ["Zn", 0.4837, 0.4998, 0.6921], ["Zn", 0.3501, 0.5004, 0.8241], ["Zn", 0.1644, 0.1736, 0.948], ["O", 0.0603, 0.4022, 0.7522], ["O", 0.1664, 0.3326, 0.6129], ["B", 0.8583, 0.4239, 0.6273], ["Zn", 0.5551, 0.5866, 0.7537], ["Zn", 0.0063, 0.4056, 0.8163], ["O", 0.3365, 0.6725, 0.6137], ["O", 0.3462, 0.6584, 0.9643], ["O", 0.3443, 0.1689, 0.612], ["B", 0.6379, 0.055, 0.6839], ["O", 0.4874, 0.4585, 0.9653], ["O", 0.4207, 0.7308, 0.8161], ["O", 0.0966, 0.0907, 0.691], ["O", 0.0138, 0.0737, 0.8289], ["O", 0.433, 0.3749, 0.8806], ["O", 0.4285, 0.7651, 0.7653], ["B", 0.9162, 0.571, 0.9522], ["O", 0.6149, 0.5988, 0.8963], ["O", 0.1516, 0.3372, 0.8237], ["B", 0.0079, 0.2574, 0.7482], ["Zn", 0.5766, 0.805, 0.8459], ["O", 0.0793, 0.5962, 0.8032], ["B", 0.4518, 0.0593, 0.7163], ["B", 0.2511, 0.4899, 0.6809], ["O", 0.8736, 0.572, 0.8756], ["B", 0.4008, 0.3358, 0.91], ["O", 0.826, 0.2739, 0.7927], ["B", 0.8617, 0.9976, 0.8274], ["B", 0.7352, 0.7307, 0.9021], ["B", 0.1428, 0.7339, 0.8102], ["B", 0.1412, 0.2015, 0.827], ["O", 0.7532, 0.253, 0.7307], ["Zn", 0.5575, 0.0906, 0.9003], ["O", 0.7812, 0.1633, 0.6871], ["O", 0.6483, 0.8183, 0.6146], ["O", 0.9159, 0.5564, 0.9233], ["B", 0.997, 0.4956, 0.6754], ["O", 0.2068, 0.857, 0.9642], ["O", 0.8646, 0.378, 0.8503], ["Zn", 0.3225, 0.7228, 0.7253], ["O", 0.4944, 0.9973, 0.6141], ["Zn", 0.3101, 0.2967, 0.6359], ["Zn", 0.6519, 0.6471, 0.6326], ["Zn", 0.1729, 0.5029, 0.6285], ["B", 0.1599, 0.0299, 0.675], ["B", 0.7174, 0.0111, 0.9521], ["O", 0.9318, 0.8373, 0.7511], ["O", 0.0376, 0.2125, 0.7234], ["Zn", 0.6304, 0.2447, 0.7982], ["B", 0.4965, 0.3243, 0.956], ["O", 0.2686, 0.1936, 0.8277], ["O", 0.7295, 0.8522, 0.9056], ["B", 0.8838, 0.6226, 0.9029], ["O", 0.1736, 0.8429, 0.7901], ["O", 0.9887, 0.4904, 0.6112], ["O", 0.8025, 0.1403, 0.9651], ["O", 0.8764, 0.4251, 0.655], ["O", 0.356, 0.9632, 0.9223], ["Zn", 0.3206, 0.4878, 0.9479], ["B", 0.8337, 0.8426, 0.7349], ["O", 0.3818, 0.9305, 0.73], ["O", 0.625, 0.3291, 0.9668], ["B", 0.8271, 0.2793, 0.705]]}, "definitions": "The barrier for holes is the channel's valence edge less the insulator's, and that for electrons is the insulator's conduction edge less the channel's. By our own rule, the glass's valence edge passes over one filled level for every 20 anions, which in oxides usually puts it 0.2 to 0.7 eV under the highest, and with nitrogen can put it further. Its conduction edge passes over up to as many empty levels that are spread over fewer than ten atoms.", "run_times": ["r²SCAN and HSE06 on the channel's crystal (8 atoms): 8 s on 16 vCPUs (Intel Xeon).", "melt, quench and vibrations of the glass with PET-MAD, 6 runs (138 atoms): 1,757 to 4,021 s each on 4 vCPUs (AMD EPYC, Intel Xeon).", "r²SCAN relaxation of the glass in the DFT code, 6 runs (138 atoms): 434 to 750 s each on 16 vCPUs (Intel Xeon).", "levels of the glass in the DFT code, once with HSE06 and twice with dielectric-dependent PBE0, 6 runs (138 atoms): 511 to 1,264 s each on 16 vCPUs (Intel Xeon).", "melt and quench of the insulator on the channel with PET-MAD, 10 runs (302 atoms): 878 to 2,136 s each on 16 vCPUs (AMD EPYC, Intel Xeon).", "r²SCAN relaxation of the stack in the DFT code, 10 runs (398 atoms): 203 to 544 s each on 16 vCPUs (Intel Xeon)."]}